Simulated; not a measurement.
{"formula": "NdMn2Ge2", "space_group": "I4/mmm", "property": "magnetic moments under pressure", "method": {"name": "r²SCAN, from cells of slightly less and more volume with the shape and atoms relaxed, at 0 K", "program": "our DFT code", "known_error": "In our tests of r²SCAN on three strongly magnetic metals, the net moment's fall with pressure was within 12% of the measured one in two of them, but three times too small in YFe₂, and in 29 crystals whose d ln m/d ln V was 1 or more, another meta-GGA found no magnetic order in half, and typically differed by a factor of two in the rest; none of those tests used our PAW files with 4f in the core."}, "notes": ["r²SCAN can give V, Cr or Mn moments that are too large, or that the real metal lacks, and may then make it far too soft. In one test, on ten metals in which a third or more of the atoms were of those elements and had at least 1 μB, three bulk moduli were 24 to 43% below the measured ones, and the rest within 18%.", "The remaining notes are on the crystal's structure and ground state.", "Nd is calculated as trivalent, with its 4f electrons held in the core, so their moment and levels are left out. Its PAW file is pslibrary's, regenerated with an added f projector that was set by agreement with VASP.", "r²SCAN can give a metal moments that are too large, or that the real one lacks, and can choose the wrong order.", "r²SCAN's large moments on Mn made several metals' volumes over 5% too large in our tests."], "caution": "The crystal's structure or ground state is in some doubt; see the notes after the results.", "values": {"log_moment_slope_with_log_volume": 0.6, "hydrostatic_bulk_modulus_GPa": 82.3}, "structure": {"cell": {"a": 4.169, "c": 10.937}, "sites": [["Nd", "2a", 0, 0, 0], ["Mn", "4d", 0, 0.5, 0.25], ["Ge", "4e", 0, 0, 0.3819]], "relaxed_in": "r²SCAN", "starting_structure": "a calculated one from the Materials Project"}, "ground_state": {"method": "r²SCAN", "program": "our DFT code", "energy_above_hull_meV_per_atom": 0, "magnetic_order_without_4f_moments": "antiferromagnetic"}, "notes_on_the_results": {"notes": ["With 2% less and more volume (steps of 0.02 in ln V), and the shape and atoms relaxed, in the same magnetic order, the pressure changes by +1.72 and −1.58 GPa, which is a bulk modulus of 82.3 GPa. Each 1% of volume changes a by 0.32% and c by 0.35%.", "The integral of the spin density's size, which is 1.67 μB per atom, changes by −1.24% when squeezed and by +1.18% when stretched, so d ln m/d ln V is 0.60.", "The remaining notes are on the crystal's structure and ground state.", "In its magnetic order, a distortion shifts atoms by up to 0.03 Å, which is averaged out in the structure that is given."]}, "run_times": {"this_property": ["Our DFT code, r²SCAN relaxation in a fixed cell, 5 runs (20 atoms, 288 k-points, spin-polarised): from 37 s (1 step) to 2.1 min (4 steps) on 16 vCPUs (AMD EPYC), summing to 6.0 min."]}}